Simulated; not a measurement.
{"material": "amorphous SiO₂/largely crystalline HfO₂ with an oxide layer of 50% La and 50% Nb", "family": "dipole layers between amorphous silica and largely crystalline hafnia", "design": {"dopant": "La", "codopant": "Nb", "share": 50}, "added_cations_1e14_per_cm2": {"La": 3.63, "Nb": 3.63}, "method": "Learned potentials made this structure. NEP89 quenched the two films, and PET-MAD relaxed them, and then, with every mass set to 25 u, melted the middle of the stack at 5000 K, held it at 3200 K for 4.5 ps, cooled it to 1400 K in 9 ps and then to 100 K, and relaxed it. r²SCAN in our DFT code at 500 eV (PAW, Γ point, dipole correction) then relaxed it for up to 12 steps, towards 0.12 eV/Å. Atoms tagged 0 stayed where the potentials put them, and those tagged 2 moved as one body. The undoped stacks' and crystalline oxides' values were calculated beforehand in our DFT code, with the same PAW files. A threshold shift is the vacuum step of a blank, which is the same stack with a layer of HfO₂, less this stack's.", "check_against_measurements": {"summary": "This method missed its check against measured shifts twice. At first, against the stack with no layer, only three of La, Al, Y, Mg and Sc had the right sign, where four were asked. The blank was brought in after that, and Ti, Ta, Sr and three lanthanides were tried, the last with Y standing in for them in the melt. Differences between layers were then 0.32 V off (root mean square), where 0.25 was allowed and predicting no change gives 0.44. Against the blank, ten of the 11 shifts were too negative, and two of the three measured as positive weren't reproduced. The most negative shift was about twice the largest reported for it, and for the four new elements with negative measured shifts, differences were no better than predicting none. So the check supports a large change's direction, and not its size. Most measured doses are unknown, and two values are inferred from abstracts. The other elements, and the gap, thickness and energy, are unchecked.", "properties": {"threshold shift": {"bar": "missed, with differences between layers 0.32 V off, where 0.25 was allowed and predicting no change gives 0.44, and two of three measured positive shifts not reproduced", "least_change_taken_as_resolved": "0.75 V"}}}, "limits": "There is no silicon channel, gate metal or fixed charge, and the layer was put at the interface by hand. The potentials have no explicit long-range electrostatics. PET-MAD's energies favour large dipoles more than r²SCAN's do, so it probably exaggerates differences between layers. The slab's free faces can set its gap. The melt's height is fixed by an assumed volume for each oxide, which the added thickness mostly repeats.", "zero_of_the_shifts": "The blank only adds HfO₂ to HfO₂, which should shift nothing, yet its vacuum step lies 0.26 ± 0.05 V from that of the stack with no layer, for an unknown cause. So the zero of these shifts is unsure by about that much, and those from the blank were mostly more negative than the measured ones.", "cells": 127, "threshold_shift_V": {"mean": -0.347, "standard_error": 0.067}, "added_thickness_angstrom": {"mean": 3.125, "standard_error": 0.023}, "slab_gap_r2SCAN_plus_HSE06_opening_eV": {"mean": 4.476, "standard_error": 0.044}, "energy_per_cation_from_crystalline_oxide_eV": {"mean": -0.415, "standard_error": 0.034}, "single_cells_shifts_V": [-0.3, -0.47, -0.5, -1.39, 0.03, 2.29, 0.77, -0.23, -2.17, -0.48, -0.8, -0.52, -1.05, -0.36, -0.11, -0.54, -1.17, -0.19, -0.21, -0.6, -2.54, -0.66, -0.28, 0.47, -0.43, 1.18, -0.36, -0.84, -0.41, 0.03, -0.78, -0.98, 0.87, 0.42, -0.57, -0.15, -1.03, 0.12, -0.52, 0.01, -1.1, 0.55, -1.47, -0.69, 0.26, -0.55, -1.33, 0.54, 0.45, 0.13, 0.27, -0.55, -1.05, -0.52, 0.19, 0.44, -0.92, 0.38, 0.56, -0.72, 0.32, 0.95, -0.68, -0.52, -0.66, -0.07, -1.5, -0.62, -0.84, 0.78, -1.3, 0.47, 0.31, -0.11, -0.86, -1.04, 0.17, -0.72, -0.96, -1.39, -1.86, 0.75, -0.25, -0.14, -0.96, -1.27, -0.22, 0.23, -0.68, 0.24, 0.19, -0.2, 0.3, -0.18, -0.14, -0.21, -0.8, 0.36, -0.6, -0.84, -0.43, -0.6, -0.34, 0.19, -0.02, 0.74, 0.15, -0.13, 1.44, -0.67, -1.18, -0.58, -0.7, -0.53, 0.71, 0.34, -1.4, -2.21, 0.32, -0.64, 0.52, -1.03, -0.66, -0.87, -1.2, 0.61, -1.75], "report": "Means over 127 cells, each ± its standard error. Of its oxygens, 36% also bind Si and 48% Hf. Its depths have a standard deviation of 1.8 Å.\nNb: effective coordination number 4.6, with Nb–O bonds of 1.92 Å. Of its oxygens, 23% also bind Si and 51% Hf. Its depths have a standard deviation of 1.7 Å.\nAgainst the stack with no layer, Si–O–Si bridges change by −0.9 ± 0.2 a cell, and oxygens on just one Si by +1.9 ± 0.3. Against the blank, whose HfO₂ itself opens about two bridges, they change by +1.2 ± 0.2 and −2.2 ± 0.4.\nThickness added to the stack with no layer: +3.12 ± 0.02 Å. The melt was held 3.11 Å taller, by an assumed 42.8 Å³ for each added cation with its oxygen, so this thickness mostly repeats an input.\nGap of the whole slab: 4.48 ± 0.04 eV, against 5.09 in the blank. It is r²SCAN's mean of 3.39 eV, plus the 1.08 eV that HSE06 adds in 4 of the cells.\nIn r²SCAN the highest filled state lies 95% on O, with 31% in the two unmelted outer layers. In r²SCAN the lowest empty state lies 57% on Nb, 33% on O, with 3% in the two unmelted outer layers. A state's shares are as our DFT code divides it among the atoms, and another division would give other shares.\nEnergy to take in a cation from La₂O₃ (space group 164, relaxed in r²SCAN in VASP) and Nb₂O₅ (space group 15, relaxed in r²SCAN in VASP): −0.41 ± 0.03 eV. It includes what the fast quench leaves in the glass.\nr²SCAN's root mean square force on the melted atoms was 0.18 eV/Å before it relaxed them. The largest force left in a cell has a median of 0.10 eV/Å, and is at most 6.39.", "run_times": ["melt and quench of 2 cells with the learned potential PET-MAD, 64 runs (168 atoms): 2,417 to 5,120 s each on 4 vCPUs (AMD EPYC, Intel Xeon).", "r²SCAN relaxation in our DFT code, 127 runs (168 atoms): 125 to 1,059 s each on 16 vCPUs (AMD EPYC, Intel Xeon).", "HSE06 single point in our DFT code, 4 runs (168 atoms): 414 to 1,059 s each on 16 vCPUs (AMD EPYC, Intel Xeon)."]}